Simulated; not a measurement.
{"material": "amorphous Si₄₃H₂₇N₁₉C₁₁ at 2.279 g/cm³", "family": "covalent amorphous films", "design": {"base": "Si", "second": "H", "second_percent": 27, "third": "N", "third_percent": 19, "fourth": "C", "fourth_percent": 11, "packing": 93}, "nominal_atomic_percent": {"C": 11.0, "H": 27.0, "N": 19.0, "Si": 43.0}, "method": "One cell of this glass, which learned potentials quenched from the melt and DFT then relaxed. One cell's values scatter about the glass's. Springs hindered gas molecules from forming while it was hot, and where there is Si they also hinder any O from bonding to C or H. The density is an input. So fast a quench leaves far more dangling bonds than a real film has, and the composition may really crystallise or unmix. VASP then calculated the cells in r²SCAN+rVV10 at one k-point, without spin. A cell counts as relaxed if no force is over 0.15 eV/Å. A learned potential proposes how the ions follow a strain or a field, and directions in which it slides are pinned. That can leave one cell's modulus a fifth too high. The moduli are Voigt's averages, an upper bound. Neighbours are counted within 0.4 Å of the sum of their covalent radii but not across four-membered rings, and their means are over the atoms other than hydrogen. The mean bond length averages each kind of bond's median, and leaves out bonds to hydrogen. The formation energy is from the elements' crystals and molecules, whose runs had their own cutoff and k-meshes, with no correction. The electrons' responses are plain r²SCAN's. The spectrum is of independent electrons on a finer mesh, with the empty bands raised by HSE06's shift. The index is at 633 nm, from ε∞ in a finite field, with that spectrum's dispersion. A defect's absorption can pull a cell's index below √ε∞.", "check_against_measurements": {"summary": "Against measurements on deposited films, at their measured densities, this method's mean error, and its root-mean-square error in a change, were: Young's modulus 15% high and 31% (9 cases, and 4 with no value); index 31% high and 76% (10 cases, and 7 with no value); dielectric constant κ 4% low and 23% (13 cases, and 1 with no value). Over amorphous materials of all sorts, they were 1% high and 2% for 50 bond lengths, and 1% high and 13% for 53 coordination numbers. The index did no better than predicting no change. No formation energy or thermal conductivity was compared.", "properties": {"Young's modulus": {"bar": "missed, with an error in a change of 31%, against a bar of 22% and 143% for predicting no change", "least_change_taken_as_resolved": "37%"}, "dielectric constant κ": {"bar": "missed, with an error in a change of 23%, against a bar of 15% and 40% for predicting no change", "least_change_taken_as_resolved": "27%"}, "mean bond length": {"bar": "missed, with an error in a change of 2.7% among films, against a bar of 2% and 22% for predicting no change", "least_change_taken_as_resolved": "4%"}, "mean coordination number": {"bar": "missed, with an error in a change of 13% (15% among films), against a bar of 10% and 69% for predicting no change", "least_change_taken_as_resolved": "17%"}}, "failed": {"refractive index": "an error in a change of 76%, against a bar of 3.5% and 18% for predicting no change"}}, "atoms_in_the_cell": {"C": 13, "H": 33, "N": 23, "Si": 52}, "density_g_per_cm3": 2.279, "youngs_modulus_gpa": 112.414, "mean_coordination": 3.784, "mean_bond_length_angstrom": 2.004, "formation_energy_ev_per_atom": -0.268, "pressure_gpa": -0.595, "bulk_modulus_gpa": 81.517, "shear_modulus_gpa": 44.252, "hse06_gap_between_levels_at_gamma_ev": 0.427, "failures": ["It gave no response to a field. Its ε∞ was very uneven or far too large, as a level in the gap can make it, and is left out."], "structure_from_the_learned_potential": {"cubic_cell_side_angstrom": 11.284, "positions_angstrom": {"C": [[2.478, 8.7, 0.266], [10.969, 7.916, 8.36], [10.13, 3.235, 8.326], [3.733, 4.785, 5.494], [0.332, 2.946, 8.462], [4.792, 5.394, 4.524], [4.302, 0.741, 5.109], [3.699, 2.779, 2.481], [3.59, 3.137, 1.001], [3.525, 4.644, 0.781], [0.874, 7.369, 9.143], [1.088, 10.382, 9.383], [3.42, 8.311, 8.699]], "H": [[1.315, 4.531, 10.513], [3.6, 3.752, 5.148], [4.394, 5.109, 1.253], [0.426, 1.996, 8.996], [4.553, 0.252, 4.171], [1.687, 8.23, 0.855], [5.233, 9.512, 7.036], [4.554, 2.851, 0.538], [5.195, 5.271, 7.844], [7.484, 8.773, 7.772], [2.853, 3.165, 3.054], [9.034, 9.096, 6.896], [1.057, 4.228, 1.486], [3.723, 1.7, 2.634], [5.573, 4.643, 4.398], [0.478, 7.465, 2.148], [10.637, 10.464, 5.886], [0.13, 10.42, 9.913], [1.669, 11.249, 9.679], [5.079, 0.471, 5.829], [4.613, 3.191, 2.917], [0.865, 10.487, 8.323], [2.642, 5.11, 1.213], [3.574, 4.915, 11.009], [10.359, 8.585, 8.968], [10.309, 7.123, 8.017], [0.002, 8.473, 7.477], [10.783, 6.274, 6.269], [0.555, 6.655, 9.909], [3.335, 8.028, 0.342], [9.951, 4.192, 7.824], [4.374, 1.818, 4.956], [4.328, 5.48, 3.537]], "N": [[0.865, 1.743, 0.672], [1.093, 5.762, 4.039], [6.348, 6.76, 6.429], [1.464, 8.683, 4.208], [3.389, 0.37, 0.301], [9.016, 0.35, 7.629], [1.128, 10.632, 1.842], [1.008, 4.081, 5.857], [1.415, 0.258, 4.483], [2.163, 1.458, 6.924], [7.443, 2.916, 4.422], [10.822, 1.827, 5.945], [9.757, 4.762, 4.396], [0.302, 2.808, 3.437], [2.129, 6.996, 6.38], [2.708, 9.924, 6.394], [4.156, 8.165, 4.75], [10.183, 7.579, 4.169], [3.336, 10.026, 2.745], [4.403, 2.872, 7.653], [4.17, 0.118, 8.351], [2.659, 2.381, 9.658], [2.67, 5.067, 8.317]], "Si": [[7.177, 3.618, 0.743], [5.526, 7.074, 4.964], [9.713, 6.305, 5.263], [8.842, 1.157, 10.954], [2.684, 10.321, 1.141], [7.676, 5.623, 6.155], [7.875, 10.646, 4.416], [8.025, 4.536, 4.004], [8.338, 7.159, 10.655], [0.872, 2.599, 6.741], [5.793, 0.515, 9.082], [1.943, 8.775, 9.784], [7.061, 8.507, 3.677], [2.581, 8.435, 5.507], [5.872, 7.8, 1.758], [0.243, 3.022, 1.698], [6.926, 4.032, 9.657], [2.022, 5.466, 5.493], [11.277, 1.299, 4.341], [0.123, 4.271, 4.35], [8.155, 5.903, 8.769], [4.047, 4.518, 7.345], [1.688, 10.224, 3.405], [6.694, 7.531, 7.936], [9.178, 7.99, 2.809], [9.499, 9.882, 1.346], [6.906, 1.361, 1.167], [5.147, 0.249, 0.051], [5.049, 7.956, 9.491], [5.917, 9.302, 11.222], [9.146, 3.272, 9.938], [7.001, 5.575, 2.016], [9.604, 0.42, 3.01], [6.195, 6.15, 10.515], [9.122, 6.23, 1.299], [3.315, 1.642, 8.209], [9.458, 1.971, 7.05], [2.309, 6.808, 8.096], [2.532, 1.898, 0.059], [3.908, 9.811, 7.645], [1.745, 3.87, 9.276], [4.377, 8.775, 3.161], [6.066, 2.598, 8.015], [0.531, 7.35, 3.614], [9.234, 10.438, 6.347], [7.557, 1.46, 3.441], [2.611, 0.283, 5.735], [9.544, 3.97, 0.833], [8.191, 9.467, 10.701], [8.097, 11.209, 9.093], [11.132, 0.306, 1.1], [7.577, 3.12, 6.212]]}}, "structure_relaxed_by_dft": {"cubic_cell_side_angstrom": 11.284, "positions_angstrom": {"C": [[2.506, 8.691, 0.242], [10.957, 7.926, 8.369], [10.102, 3.217, 8.357], [3.711, 4.766, 5.487], [0.326, 2.961, 8.493], [4.749, 5.346, 4.481], [4.338, 0.743, 5.113], [3.716, 2.714, 2.508], [3.619, 3.111, 1.037], [3.565, 4.624, 0.871], [0.86, 7.376, 9.159], [1.067, 10.401, 9.395], [3.403, 8.342, 8.666]], "H": [[1.357, 4.559, 10.567], [3.541, 3.726, 5.172], [4.449, 5.06, 1.347], [0.435, 2.004, 9.02], [4.588, 0.23, 4.183], [1.732, 8.209, 0.853], [5.2, 9.561, 6.964], [4.579, 2.816, 0.565], [5.16, 5.342, 7.827], [7.307, 9.035, 7.337], [2.88, 3.127, 3.082], [9.186, 8.987, 6.876], [1.086, 4.245, 1.502], [3.699, 1.629, 2.644], [5.536, 4.596, 4.351], [0.484, 7.466, 2.107], [10.708, 10.463, 5.896], [0.115, 10.429, 9.946], [1.653, 11.272, 9.69], [5.096, 0.467, 5.853], [4.647, 3.088, 2.951], [0.824, 10.51, 8.334], [2.69, 5.075, 1.347], [3.586, 4.935, 11.106], [10.349, 8.615, 8.964], [10.296, 7.126, 8.028], [0.001, 8.468, 7.477], [10.798, 6.33, 6.27], [0.544, 6.672, 9.939], [3.381, 8.034, 0.282], [9.906, 4.18, 7.853], [4.436, 1.819, 4.944], [4.26, 5.429, 3.502]], "N": [[0.894, 1.77, 0.693], [1.076, 5.775, 4.046], [6.336, 6.767, 6.364], [1.444, 8.699, 4.178], [3.414, 0.38, 0.306], [9.076, 0.274, 7.654], [1.154, 10.644, 1.807], [1.001, 4.089, 5.866], [1.444, 0.281, 4.449], [2.171, 1.476, 6.919], [7.435, 2.866, 4.498], [10.821, 1.818, 5.961], [9.764, 4.768, 4.428], [0.301, 2.811, 3.447], [2.123, 7.008, 6.372], [2.694, 9.945, 6.357], [4.116, 8.125, 4.715], [10.151, 7.576, 4.128], [3.377, 9.982, 2.717], [4.399, 2.901, 7.682], [4.179, 0.131, 8.34], [2.664, 2.393, 9.671], [2.645, 5.08, 8.315]], "Si": [[7.154, 3.592, 0.793], [5.485, 7.026, 4.904], [9.71, 6.331, 5.275], [8.864, 1.168, 10.974], [2.714, 10.305, 1.119], [7.684, 5.629, 6.194], [7.891, 10.559, 4.446], [8.039, 4.494, 4.102], [8.287, 7.159, 10.639], [0.867, 2.612, 6.762], [5.792, 0.512, 9.095], [1.94, 8.791, 9.779], [6.965, 8.474, 3.574], [2.56, 8.443, 5.477], [5.761, 7.545, 1.587], [0.253, 3.041, 1.705], [6.901, 4.138, 9.745], [2.007, 5.476, 5.495], [11.283, 1.296, 4.343], [0.12, 4.277, 4.361], [8.085, 6.048, 8.682], [4.03, 4.54, 7.345], [1.717, 10.234, 3.369], [6.713, 7.742, 7.771], [9.137, 7.999, 2.772], [9.507, 9.864, 1.345], [6.947, 1.322, 1.204], [5.166, 0.23, 0.056], [5.096, 8.006, 9.377], [5.901, 9.285, 11.197], [9.127, 3.295, 9.982], [7.112, 5.513, 2.127], [9.612, 0.446, 2.976], [6.061, 6.292, 10.605], [9.163, 6.253, 1.258], [3.319, 1.659, 8.216], [9.46, 1.924, 7.074], [2.292, 6.823, 8.094], [2.551, 1.908, 0.075], [3.889, 9.831, 7.611], [1.74, 3.891, 9.308], [4.427, 8.706, 3.114], [6.052, 2.651, 8.12], [0.515, 7.359, 3.584], [9.306, 10.361, 6.365], [7.59, 1.418, 3.507], [2.624, 0.306, 5.716], [9.55, 3.993, 0.865], [8.172, 9.461, 10.704], [8.107, 11.188, 9.096], [11.118, 0.343, 1.105], [7.564, 3.049, 6.278]]}}, "run_times": ["melt and quenches on learned NEPs in LAMMPS, and an anneal on PET-MAD-S 1.6, 6 runs (121 to 126 atoms): 3,084 to 5,744 s each on 4 vCPUs (AMD EPYC, Intel Xeon).", "r²SCAN+rVV10 relaxation in VASP, 6 runs (121 to 126 atoms): 533 to 1,342 s each on 16 vCPUs (AMD EPYC).", "r²SCAN response to a field in VASP, 4 runs (121 to 126 atoms): 1,232 to 2,595 s each on 16 vCPUs (AMD EPYC).", "r²SCAN+rVV10 force constants in VASP, 4 runs (121 to 126 atoms): 669 to 836 s each on 16 vCPUs (AMD EPYC).", "r²SCAN+rVV10 elastic constants in VASP, 6 runs (121 to 126 atoms): 777 to 1,576 s each on 16 vCPUs (AMD EPYC, Intel Xeon).", "HSE06 levels in VASP, 4 runs (121 to 126 atoms): 119 to 149 s each on 16 vCPUs (AMD EPYC, Intel Xeon).", "r²SCAN optical spectrum in VASP, 4 runs (121 to 126 atoms): 417 to 597 s each on 16 vCPUs (AMD EPYC, Intel Xeon)."]}